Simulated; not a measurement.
{"material": "amorphous Dy₀.₇Ta₀.₃O₁.₅₄N₀.₁₇ on GaAs", "family": "amorphous insulators on silicon, germanium and other cubic channels", "design": {"channel": "GaAs", "host": "Dy", "guest": "Ta", "share": 0.3, "nitrogen": 0.1}, "what": "one periodic stack of partly crystallised Dy₀.₇Ta₀.₃O₁.₅₄N₀.₁₇ and GaAs(001), with two interfaces", "formula": "Dy33Ga48Ta14As40N9O83", "method": "A stack is periodic, with two abrupt interfaces on GaAs(001), and has no native oxide, interlayer, hydrogen or fixed charge. Both of the channel's faces end in Ga. The insulator has just enough extra anions to take the electrons of the faces' cut bonds. The insulator was melted and quenched between the faces by the learned potential PET-MAD, with every mass set to 25 u, under restraints that keep the channel whole, its back bonds free of anions, the anions apart and the film unpolarised. Then r²SCAN relaxed it for up to about eight steps at one k-point, with the channel's inner planes held, and lined up the two sides by the potentials at their atoms. The insulator's edges are medians over 6 cells of the glass alone, which PET-MAD quenched and r²SCAN relaxed. They are from PBE0 with 1/ε∞ of exact exchange, in one snapshot of PET-MAD's zero-point and 300 K vibrations. The channel's edges are HSE06's at r²SCAN's lattice, with the valence edge raised as spin–orbit coupling raises r²SCAN's. The code is our DFT code, but for the channel's lattice and spin–orbit shift and the glass's ε∞, which are VASP's.", "check_against_measurements": {"summary": "This method failed its check, against internal photoemission from one group on 12 channels and photoemission from seven groups on silicon. Between channels, a change in the insulator's conduction edge over the channel's valence edge was 0.68 eV off (root mean square), where 0.5 was allowed and predicting no change gives 0.70. A change of insulator was 0.69 eV off for electrons, against 0.64, and 0.87 for holes, against 0.92. Without silica, both were about twice as far off as predicting no change. Against internal photoemission, the conduction edges of insulators other than silica lay 0.5 eV too low on silicon, on average, and 0.5 eV too high on germanium. Barriers for holes were 0.7 eV too high on average, and Al₂O₃'s and HfO₂'s on silicon 0.9 to 2.3 eV too high. Nine of the alloy channels weren't compared, SiGe among them. The channel's gap, which the barrier for electrons subtracts, is unchecked, as are the density, the permittivity and the bonds.", "properties": {}}, "known_limit": "Where our DFT code holds a lanthanide's 4f shell in the core, it uses pslibrary's PAW files with an added f projector. That projector was set by agreement with VASP, so a repeat in VASP isn't wholly independent.", "caveats": ["The potential feels no long-range field, and it sets where the ions near the interface end up, and so the interface's dipole. Melting eight pairs again in r²SCAN moved their mean barriers by up to 0.7 eV, and the standard errors leave that out.", "A stack has a gap if r²SCAN gives it over 0.3 eV at its one k-point. The others are averaged in, and the mean is unsound if they are the majority.", "The learned potential treated Dy as Y. DFT has Dy with its 4f shell in the core, so the edges leave out any 4f levels.", "By our own rule, a cell is partly crystallised if its cations' strongest Bragg peak is over half a perfect crystal's. Glassy ones have 0.15 to 0.4 of it, and some lie between.", "The hybrid's gaps of these glasses can miss those of real films by about 2 eV either way. Silica's is 9.9 eV against a measured 8.9 (Afanas'ev and Stesmans, 2000)."], "this_stack": {"electron_barrier_ev": 1.666, "hole_barrier_ev": 2.397, "r2scan_gap_at_one_k_point_ev": 1.792}, "mean_of_all_stacks": {"electron_barrier_ev": 1.532, "hole_barrier_ev": 2.531, "percent_with_a_gap": 100.0}, "partly_crystallised": true, "strongest_bragg_peak_of_the_cations": 0.5, "mean_atom_of_the_channel_faces": {"bonds_to_insulator_anions": 2.062, "bonds_to_insulator_cations": 0.062, "bonds_along_the_face": 0.0, "share_with_under_four_bonds": 0.0}, "largest_force_left_ev_angstrom": 0.039, "quench_ps": 13.8, "structure_from_learned_potential": {"lattice_angstrom": [[11.336, 0.0, 0.0], [0.0, 11.336, 0.0], [0.0, 0.0, 31.427]], "sites_fractional": [["Ga", 0.9904, 0.9887, 0.4462], ["Ga", 0.1953, 0.2096, 0.4508], ["Ga", 0.9487, 0.4942, 0.4499], ["Ga", 0.276, 0.7821, 0.4541], ["Ga", 0.5013, 0.996, 0.4506], ["Ga", 0.7334, 0.2671, 0.4364], ["Ga", 0.5128, 0.5459, 0.4621], ["Ga", 0.7432, 0.7612, 0.4667], ["As", 0.1084, 0.3757, 0.4098], ["As", 0.3746, 0.1355, 0.4107], ["As", 0.1278, 0.8707, 0.4059], ["As", 0.3748, 0.6314, 0.4111], ["As", 0.6039, 0.399, 0.402], ["As", 0.8672, 0.1245, 0.4039], ["As", 0.6324, 0.8736, 0.4095], ["As", 0.8632, 0.6454, 0.4083], ["Ga", 0.9965, 0.2499, 0.3602], ["Ga", 0.2525, 0.0019, 0.3623], ["Ga", 0.0018, 0.7476, 0.3613], ["Ga", 0.2488, 0.498, 0.3641], ["Ga", 0.4982, 0.2541, 0.3606], ["Ga", 0.7483, 0.9966, 0.3604], ["Ga", 0.502, 0.7507, 0.3628], ["Ga", 0.75, 0.5061, 0.361], ["As", 0.125, 0.125, 0.3156], ["As", 0.375, 0.375, 0.3156], ["As", 0.125, 0.625, 0.3156], ["As", 0.375, 0.875, 0.3156], ["As", 0.625, 0.125, 0.3156], ["As", 0.875, 0.375, 0.3156], ["As", 0.625, 0.625, 0.3156], ["As", 0.875, 0.875, 0.3156], ["Ga", 0.0, 0.0, 0.2705], ["Ga", 0.25, 0.25, 0.2705], ["Ga", 0.0, 0.5, 0.2705], ["Ga", 0.25, 0.75, 0.2705], ["Ga", 0.5, 0.0, 0.2705], ["Ga", 0.75, 0.25, 0.2705], ["Ga", 0.5, 0.5, 0.2705], ["Ga", 0.75, 0.75, 0.2705], ["As", 0.125, 0.375, 0.2255], ["As", 0.375, 0.125, 0.2255], ["As", 0.125, 0.875, 0.2255], ["As", 0.375, 0.625, 0.2255], ["As", 0.625, 0.375, 0.2255], ["As", 0.875, 0.125, 0.2255], ["As", 0.625, 0.875, 0.2255], ["As", 0.875, 0.625, 0.2255], ["Ga", 0.0, 0.25, 0.1804], ["Ga", 0.25, 0.0, 0.1804], ["Ga", 0.0, 0.75, 0.1804], ["Ga", 0.25, 0.5, 0.1804], ["Ga", 0.5, 0.25, 0.1804], ["Ga", 0.75, 0.0, 0.1804], ["Ga", 0.5, 0.75, 0.1804], ["Ga", 0.75, 0.5, 0.1804], ["As", 0.125, 0.125, 0.1353], ["As", 0.375, 0.375, 0.1353], ["As", 0.125, 0.625, 0.1353], ["As", 0.375, 0.875, 0.1353], ["As", 0.625, 0.125, 0.1353], ["As", 0.875, 0.375, 0.1353], ["As", 0.625, 0.625, 0.1353], ["As", 0.875, 0.875, 0.1353], ["Ga", 0.9957, 0.0047, 0.0889], ["Ga", 0.2463, 0.2557, 0.089], ["Ga", 0.0022, 0.5038, 0.0902], ["Ga", 0.2474, 0.7484, 0.089], ["Ga", 0.4976, 0.0034, 0.089], ["Ga", 0.7446, 0.2502, 0.0907], ["Ga", 0.5016, 0.4983, 0.0888], ["Ga", 0.7459, 0.7528, 0.0907], ["As", 0.1269, 0.3865, 0.0421], ["As", 0.3727, 0.1334, 0.0431], ["As", 0.1188, 0.8747, 0.0441], ["As", 0.3745, 0.621, 0.0428], ["As", 0.6199, 0.3661, 0.0427], ["As", 0.8658, 0.1321, 0.0441], ["As", 0.6203, 0.8742, 0.0444], ["As", 0.8735, 0.6294, 0.0469], ["Ga", 0.9675, 0.2864, 0.0034], ["Ga", 0.2543, 0.9946, 0.0033], ["Ga", 0.9702, 0.7751, 0.0], ["Ga", 0.2814, 0.4822, 0.9932], ["Ga", 0.481, 0.2603, 0.9923], ["Ga", 0.7547, 0.9884, 0.0006], ["Ga", 0.4732, 0.7711, 0.0004], ["Ga", 0.7664, 0.4834, 0.005], ["Dy", 0.9818, 0.2968, 0.5113], ["N", 0.1014, 0.0874, 0.4754], ["O", 0.6179, 0.8506, 0.7874], ["O", 0.3695, 0.4949, 0.7439], ["O", 0.529, 0.477, 0.6307], ["O", 0.3845, 0.6646, 0.8361], ["O", 0.1323, 0.7962, 0.7822], ["O", 0.3693, 0.8898, 0.9861], ["Dy", 0.6581, 0.7924, 0.7141], ["O", 0.0108, 0.3573, 0.5755], ["Ta", 0.7853, 0.8798, 0.8023], ["O", 0.0691, 0.0465, 0.8175], ["O", 0.565, 0.0258, 0.5059], ["Ta", 0.4524, 0.5169, 0.687], ["O", 0.2564, 0.7428, 0.511], ["Dy", 0.3991, 0.3185, 0.8981], ["O", 0.3262, 0.0732, 0.5411], ["O", 0.5771, 0.4129, 0.7081], ["N", 0.4902, 0.4659, 0.5139], ["N", 0.1352, 0.3115, 0.7962], ["O", 0.0902, 0.0236, 0.7154], ["O", 0.7575, 0.1917, 0.8829], ["Ta", 0.1262, 0.1206, 0.6584], ["Ta", 0.1789, 0.8881, 0.7347], ["O", 0.2196, 0.5449, 0.9429], ["Dy", 0.2191, 0.3779, 0.7331], ["O", 0.6338, 0.2477, 0.4851], ["O", 0.5224, 0.7167, 0.5654], ["O", 0.0573, 0.2041, 0.9631], ["O", 0.204, 0.2639, 0.509], ["Dy", 0.0944, 0.8732, 0.8461], ["O", 0.0543, 0.7775, 0.7051], ["Dy", 0.6939, 0.4393, 0.5155], ["N", 0.8831, 0.4035, 0.9721], ["O", 0.6846, 0.5489, 0.7997], ["O", 0.9597, 0.5239, 0.8035], ["O", 0.8333, 0.801, 0.601], ["O", 0.7584, 0.046, 0.5733], ["O", 0.2726, 0.9527, 0.8526], ["O", 0.6804, 0.4849, 0.891], ["Dy", 0.7748, 0.4016, 0.7668], ["O", 0.6537, 0.5722, 0.9734], ["O", 0.5181, 0.1686, 0.6608], ["O", 0.2135, 0.024, 0.9454], ["O", 0.3927, 0.8878, 0.4702], ["O", 0.7037, 0.9919, 0.9455], ["O", 0.3021, 0.8237, 0.5899], ["O", 0.8372, 0.3702, 0.4647], ["O", 0.2054, 0.5824, 0.5813], ["O", 0.5001, 0.9187, 0.8831], ["Dy", 0.2335, 0.1325, 0.8146], ["Dy", 0.811, 0.6047, 0.8492], ["O", 0.8774, 0.895, 0.9825], ["N", 0.5545, 0.2208, 0.5705], ["O", 0.6298, 0.7703, 0.6379], ["Dy", 0.6115, 0.0763, 0.8947], ["O", 0.878, 0.3199, 0.82], ["O", 0.5232, 0.6506, 0.7189], ["Dy", 0.8347, 0.8695, 0.9124], ["O", 0.702, 0.7165, 0.8977], ["Ta", 0.1665, 0.7451, 0.5638], ["Dy", 0.0252, 0.5406, 0.9432], ["Dy", 0.3433, 0.882, 0.9166], ["O", 0.1836, 0.1665, 0.6005], ["O", 0.3016, 0.4313, 0.6691], ["Ta", 0.496, 0.2566, 0.7958], ["Dy", 0.4074, 0.2892, 0.5189], ["Dy", 0.4238, 0.8905, 0.54], ["O", 0.991, 0.1243, 0.5501], ["O", 0.8821, 0.8979, 0.4762], ["O", 0.346, 0.3502, 0.5794], ["O", 0.7496, 0.569, 0.5715], ["Dy", 0.4264, 0.8218, 0.6451], ["Dy", 0.4238, 0.0792, 0.712], ["Ta", 0.5935, 0.6075, 0.9212], ["Dy", 0.8752, 0.1006, 0.7102], ["O", 0.5312, 0.9307, 0.6942], ["O", 0.7604, 0.1666, 0.6573], ["Dy", 0.9472, 0.8596, 0.6541], ["O", 0.6652, 0.6092, 0.4756], ["O", 0.3063, 0.9787, 0.7629], ["Dy", 0.4457, 0.9224, 0.8201], ["Dy", 0.9047, 0.9028, 0.5441], ["O", 0.4777, 0.7245, 0.9426], ["Dy", 0.1768, 0.3742, 0.6118], ["N", 0.4695, 0.1299, 0.8326], ["O", 0.0917, 0.5198, 0.7191], ["O", 0.0146, 0.2581, 0.8799], ["O", 0.4918, 0.9702, 0.6015], ["O", 0.73, 0.798, 0.5274], ["O", 0.7924, 0.2729, 0.5444], ["Dy", 0.9549, 0.5506, 0.5744], ["Ta", 0.2908, 0.5988, 0.8817], ["O", 0.9732, 0.4944, 0.5079], ["Ta", 0.9491, 0.4233, 0.6845], ["O", 0.9404, 0.4932, 0.8858], ["O", 0.9713, 0.7179, 0.944], ["O", 0.0895, 0.7623, 0.6208], ["Dy", 0.8896, 0.2074, 0.6041], ["O", 0.2146, 0.7431, 0.8922], ["O", 0.9973, 0.0102, 0.8972], ["N", 0.9816, 0.0521, 0.6413], ["O", 0.1841, 0.4928, 0.8585], ["O", 0.3695, 0.2297, 0.7556], ["O", 0.437, 0.522, 0.9029], ["Ta", 0.1074, 0.1322, 0.9148], ["Dy", 0.8927, 0.1269, 0.8383], ["Ta", 0.6612, 0.1466, 0.5361], ["O", 0.8376, 0.3866, 0.641], ["O", 0.2792, 0.813, 0.6968], ["O", 0.0384, 0.5141, 0.6393], ["O", 0.7861, 0.9334, 0.6859], ["N", 0.8963, 0.7885, 0.8373], ["O", 0.1161, 0.9252, 0.5478], ["Dy", 0.4131, 0.542, 0.5791], ["O", 0.0082, 0.7217, 0.5435], ["Dy", 0.6554, 0.0113, 0.6393], ["O", 0.6479, 0.2516, 0.7739], ["Ta", 0.036, 0.3907, 0.8332], ["Ta", 0.1532, 0.0831, 0.5355], ["Dy", 0.3916, 0.1412, 0.6065], ["Ta", 0.687, 0.7221, 0.581], ["Dy", 0.1755, 0.6425, 0.6662], ["O", 0.3674, 0.3619, 0.969], ["O", 0.7528, 0.9716, 0.8546], ["O", 0.242, 0.2021, 0.8851], ["Dy", 0.8167, 0.3511, 0.9054], ["Dy", 0.6377, 0.3241, 0.6511], ["O", 0.8584, 0.5313, 0.7168], ["O", 0.2912, 0.0609, 0.6653], ["O", 0.519, 0.2128, 0.9365], ["O", 0.8421, 0.0218, 0.7767], ["Dy", 0.4953, 0.5703, 0.789], ["O", 0.3736, 0.6372, 0.6483], ["O", 0.8884, 0.2977, 0.7221], ["N", 0.0884, 0.279, 0.6746], ["O", 0.4613, 0.3908, 0.8286], ["Dy", 0.9799, 0.6624, 0.7563], ["O", 0.82, 0.7743, 0.753]]}, "structure_after_r2scan": {"lattice_angstrom": [[11.336, 0.0, 0.0], [0.0, 11.336, 0.0], [0.0, 0.0, 31.427]], "sites_fractional": [["Ga", 0.9974, 0.9872, 0.4469], ["Ga", 0.2065, 0.2083, 0.4508], ["Ga", 0.9508, 0.4877, 0.4498], ["Ga", 0.2857, 0.779, 0.4544], ["Ga", 0.5069, 0.9952, 0.4506], ["Ga", 0.7355, 0.2596, 0.4357], ["Ga", 0.5277, 0.5413, 0.4624], ["Ga", 0.7573, 0.7607, 0.4669], ["As", 0.1142, 0.374, 0.4108], ["As", 0.3794, 0.1331, 0.4099], ["As", 0.134, 0.8681, 0.4064], ["As", 0.3832, 0.6282, 0.4118], ["As", 0.6093, 0.3963, 0.4019], ["As", 0.8701, 0.1187, 0.4039], ["As", 0.6367, 0.8714, 0.4099], ["As", 0.87, 0.6428, 0.4082], ["Ga", 0.9975, 0.2501, 0.3611], ["Ga", 0.2538, 0.0015, 0.3623], ["Ga", 0.0046, 0.749, 0.3613], ["Ga", 0.2515, 0.4994, 0.3647], ["Ga", 0.4991, 0.2544, 0.3604], ["Ga", 0.7477, 0.9947, 0.3602], ["Ga", 0.5041, 0.7512, 0.3632], ["Ga", 0.7528, 0.5074, 0.361], ["As", 0.125, 0.125, 0.3156], ["As", 0.375, 0.375, 0.3156], ["As", 0.125, 0.625, 0.3156], ["As", 0.375, 0.875, 0.3156], ["As", 0.625, 0.125, 0.3156], ["As", 0.875, 0.375, 0.3156], ["As", 0.625, 0.625, 0.3156], ["As", 0.875, 0.875, 0.3156], ["Ga", 0.0, 0.0, 0.2705], ["Ga", 0.25, 0.25, 0.2705], ["Ga", 0.0, 0.5, 0.2705], ["Ga", 0.25, 0.75, 0.2705], ["Ga", 0.5, 0.0, 0.2705], ["Ga", 0.75, 0.25, 0.2705], ["Ga", 0.5, 0.5, 0.2705], ["Ga", 0.75, 0.75, 0.2705], ["As", 0.125, 0.375, 0.2255], ["As", 0.375, 0.125, 0.2255], ["As", 0.125, 0.875, 0.2255], ["As", 0.375, 0.625, 0.2255], ["As", 0.625, 0.375, 0.2255], ["As", 0.875, 0.125, 0.2255], ["As", 0.625, 0.875, 0.2255], ["As", 0.875, 0.625, 0.2255], ["Ga", 0.0, 0.25, 0.1804], ["Ga", 0.25, 0.0, 0.1804], ["Ga", 0.0, 0.75, 0.1804], ["Ga", 0.25, 0.5, 0.1804], ["Ga", 0.5, 0.25, 0.1804], ["Ga", 0.75, 0.0, 0.1804], ["Ga", 0.5, 0.75, 0.1804], ["Ga", 0.75, 0.5, 0.1804], ["As", 0.125, 0.125, 0.1353], ["As", 0.375, 0.375, 0.1353], ["As", 0.125, 0.625, 0.1353], ["As", 0.375, 0.875, 0.1353], ["As", 0.625, 0.125, 0.1353], ["As", 0.875, 0.375, 0.1353], ["As", 0.625, 0.625, 0.1353], ["As", 0.875, 0.875, 0.1353], ["Ga", 0.9977, 0.0022, 0.0887], ["Ga", 0.2489, 0.2531, 0.0888], ["Ga", 0.0038, 0.5019, 0.0901], ["Ga", 0.2493, 0.7466, 0.0887], ["Ga", 0.4992, 0.0008, 0.0888], ["Ga", 0.7471, 0.2476, 0.0901], ["Ga", 0.5033, 0.4962, 0.0886], ["Ga", 0.7475, 0.7511, 0.0904], ["As", 0.1292, 0.3834, 0.0422], ["As", 0.3743, 0.1291, 0.0427], ["As", 0.1202, 0.8709, 0.0436], ["As", 0.3762, 0.6178, 0.0425], ["As", 0.6208, 0.3626, 0.0423], ["As", 0.8688, 0.1284, 0.0432], ["As", 0.6212, 0.8709, 0.0438], ["As", 0.875, 0.6258, 0.0465], ["Ga", 0.9721, 0.2822, 0.0029], ["Ga", 0.2572, 0.989, 0.0024], ["Ga", 0.9722, 0.7702, 0.9991], ["Ga", 0.2839, 0.4769, 0.9931], ["Ga", 0.483, 0.2552, 0.9916], ["Ga", 0.7575, 0.9834, 0.9998], ["Ga", 0.4753, 0.7656, 0.9994], ["Ga", 0.7691, 0.4783, 0.0051], ["Dy", 0.9894, 0.2875, 0.5104], ["N", 0.1064, 0.0905, 0.4751], ["O", 0.6278, 0.8397, 0.7868], ["O", 0.3864, 0.4785, 0.7444], ["O", 0.5397, 0.463, 0.6323], ["O", 0.393, 0.6583, 0.837], ["O", 0.1402, 0.7871, 0.7824], ["O", 0.3727, 0.8852, 0.9854], ["Dy", 0.6706, 0.7842, 0.7137], ["O", 0.026, 0.353, 0.5736], ["Ta", 0.7942, 0.8724, 0.8015], ["O", 0.0769, 0.0382, 0.8182], ["O", 0.5749, 0.0226, 0.5053], ["Ta", 0.4667, 0.5096, 0.6878], ["O", 0.2719, 0.7351, 0.5113], ["Dy", 0.4013, 0.314, 0.898], ["O", 0.3384, 0.0641, 0.542], ["O", 0.5988, 0.4092, 0.7094], ["N", 0.5069, 0.4622, 0.5144], ["N", 0.1422, 0.3027, 0.7956], ["O", 0.1001, 0.0073, 0.7131], ["O", 0.7655, 0.1826, 0.8829], ["Ta", 0.1398, 0.1117, 0.6573], ["Ta", 0.1905, 0.8754, 0.7345], ["O", 0.2234, 0.5401, 0.9428], ["Dy", 0.2302, 0.3673, 0.7327], ["O", 0.6416, 0.2445, 0.4857], ["O", 0.5346, 0.7117, 0.5665], ["O", 0.0615, 0.2009, 0.9617], ["O", 0.2243, 0.2567, 0.5086], ["Dy", 0.101, 0.8643, 0.8461], ["O", 0.07, 0.762, 0.7046], ["Dy", 0.7174, 0.4373, 0.514], ["N", 0.8857, 0.3985, 0.9721], ["O", 0.6937, 0.5409, 0.7999], ["O", 0.9681, 0.5168, 0.8038], ["O", 0.8507, 0.7886, 0.6017], ["O", 0.7729, 0.0386, 0.5734], ["O", 0.2805, 0.9438, 0.8515], ["O", 0.6864, 0.4781, 0.8915], ["Dy", 0.7782, 0.3941, 0.7648], ["O", 0.657, 0.5681, 0.9735], ["O", 0.5329, 0.1614, 0.6618], ["O", 0.2171, 0.0177, 0.9445], ["O", 0.3983, 0.8881, 0.4704], ["O", 0.7063, 0.9844, 0.9447], ["O", 0.314, 0.8193, 0.5903], ["O", 0.8464, 0.3583, 0.4614], ["O", 0.2254, 0.575, 0.5818], ["O", 0.5061, 0.9123, 0.8829], ["Dy", 0.2426, 0.1221, 0.8142], ["Dy", 0.8185, 0.5965, 0.8495], ["O", 0.8806, 0.8907, 0.9821], ["N", 0.571, 0.2123, 0.5715], ["O", 0.6436, 0.768, 0.6383], ["Dy", 0.6163, 0.0715, 0.8941], ["O", 0.883, 0.3125, 0.8187], ["O", 0.5344, 0.6417, 0.7203], ["Dy", 0.8388, 0.8643, 0.9117], ["O", 0.7076, 0.7098, 0.8975], ["Ta", 0.1818, 0.7355, 0.5639], ["Dy", 0.028, 0.5358, 0.9437], ["Dy", 0.3474, 0.8756, 0.9156], ["O", 0.1968, 0.1603, 0.6], ["O", 0.3092, 0.4337, 0.6693], ["Ta", 0.502, 0.2498, 0.7952], ["Dy", 0.4275, 0.284, 0.519], ["Dy", 0.4359, 0.8836, 0.5402], ["O", 0.0045, 0.118, 0.5501], ["O", 0.892, 0.8925, 0.4774], ["O", 0.362, 0.3416, 0.5798], ["O", 0.7572, 0.562, 0.5724], ["Dy", 0.4397, 0.8166, 0.6449], ["Dy", 0.4365, 0.0709, 0.7122], ["Ta", 0.5987, 0.6014, 0.9211], ["Dy", 0.8914, 0.092, 0.7098], ["O", 0.5457, 0.9243, 0.6944], ["O", 0.7765, 0.1584, 0.6573], ["Dy", 0.9639, 0.851, 0.6548], ["O", 0.6792, 0.6074, 0.4753], ["O", 0.3143, 0.9702, 0.7626], ["Dy", 0.4553, 0.9137, 0.8196], ["Dy", 0.9198, 0.8966, 0.5455], ["O", 0.4787, 0.7171, 0.9416], ["Dy", 0.1899, 0.3673, 0.6109], ["N", 0.4761, 0.1205, 0.8306], ["O", 0.1014, 0.5086, 0.7193], ["O", 0.0188, 0.2507, 0.8785], ["O", 0.5054, 0.9644, 0.6014], ["O", 0.7431, 0.7939, 0.5285], ["O", 0.8086, 0.2634, 0.5425], ["Dy", 0.9611, 0.5448, 0.5761], ["Ta", 0.2968, 0.5921, 0.8823], ["O", 0.9497, 0.4884, 0.5095], ["Ta", 0.9629, 0.416, 0.6849], ["O", 0.9477, 0.4855, 0.8859], ["O", 0.9721, 0.7125, 0.943], ["O", 0.1047, 0.7527, 0.6208], ["Dy", 0.9027, 0.2011, 0.6035], ["O", 0.2191, 0.7366, 0.8918], ["O", 0.0004, 0.0036, 0.8967], ["N", 0.9969, 0.0435, 0.639], ["O", 0.1935, 0.4843, 0.8584], ["O", 0.375, 0.2205, 0.7552], ["O", 0.4421, 0.5136, 0.9034], ["Ta", 0.1106, 0.1261, 0.9138], ["Dy", 0.8978, 0.1189, 0.8374], ["Ta", 0.6751, 0.1398, 0.536], ["O", 0.8532, 0.3799, 0.6401], ["O", 0.2945, 0.8011, 0.6976], ["O", 0.0533, 0.5049, 0.6392], ["O", 0.8011, 0.9266, 0.6857], ["N", 0.9027, 0.7821, 0.8374], ["O", 0.1295, 0.9189, 0.5454], ["Dy", 0.43, 0.5337, 0.5801], ["O", 0.0237, 0.7113, 0.5439], ["Dy", 0.6693, 0.0044, 0.6395], ["O", 0.6536, 0.242, 0.7734], ["Ta", 0.042, 0.3813, 0.8322], ["Ta", 0.1665, 0.0781, 0.5349], ["Dy", 0.4062, 0.1352, 0.6064], ["Ta", 0.6998, 0.717, 0.5812], ["Dy", 0.1919, 0.6306, 0.666], ["O", 0.3681, 0.3552, 0.9691], ["O", 0.7566, 0.9656, 0.8531], ["O", 0.2467, 0.1942, 0.8843], ["Dy", 0.8223, 0.3439, 0.905], ["Dy", 0.6538, 0.3159, 0.6527], ["O", 0.8694, 0.5251, 0.7158], ["O", 0.3056, 0.0526, 0.6649], ["O", 0.5225, 0.2083, 0.9357], ["O", 0.8532, 0.0142, 0.7758], ["Dy", 0.5045, 0.5634, 0.7903], ["O", 0.3941, 0.6307, 0.6486], ["O", 0.8984, 0.2912, 0.7214], ["N", 0.1017, 0.2695, 0.6743], ["O", 0.4686, 0.3822, 0.8293], ["Dy", 0.9893, 0.6533, 0.7559], ["O", 0.8324, 0.7677, 0.7522]]}, "definitions": "The barrier for holes is the channel's valence edge less the insulator's, and that for electrons is the insulator's conduction edge less the channel's. By our own rule, the glass's valence edge passes over one filled level for every 20 anions, which in oxides usually puts it 0.2 to 0.7 eV under the highest, and with nitrogen can put it further. Its conduction edge passes over up to as many empty levels that are spread over fewer than ten atoms.", "run_times": ["r²SCAN and HSE06 on the channel's crystal in our DFT code (8 atoms): 46 s on 16 vCPUs (Intel Xeon).", "melt, quench and vibrations of the glass with PET-MAD, 6 runs (98 atoms): 802 to 1,254 s each on 4 vCPUs (Intel Xeon).", "r²SCAN relaxation of the glass in our DFT code, 6 runs (98 atoms): 187 to 1,142 s each on 16 vCPUs (AMD EPYC, Intel Xeon).", "levels of the glass in our DFT code, once with HSE06 and twice with dielectric-dependent PBE0, 6 runs (98 atoms): 209 to 432 s each on 16 vCPUs (AMD EPYC, Intel Xeon).", "melt and quench of the insulator on the channel with PET-MAD, 10 runs (227 atoms): 581 to 1,130 s each on 16 vCPUs (AMD EPYC, Intel Xeon).", "r²SCAN relaxation of the stack in our DFT code, 10 runs (227 atoms): 309 to 1,082 s each on 16 vCPUs (AMD EPYC, Intel Xeon)."]}